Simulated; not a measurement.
{"molecule": "RhCp(CO)(PMe3)", "what": "The cross section and rate for the ionisation of carbonyl(cyclopentadienyl)(trimethylphosphine)rhodium by electrons, with its polarisability, in the gas", "formula": "C9H14OPRh", "ligands": {"Cp": "cyclopentadienyl", "CO": "carbonyl", "PMe3": "trimethylphosphine"}, "about": "Each species is calculated as one molecule in vacuum, in its lowest form found. Molecules are chosen to fill series, and some have never been made.", "series": ["The ions of MCp(CO)(PMe3), in the gas", "The ions of RhCp(CO)L (L neutral), in the gas"], "method": {"structure": "The lowest form found of the neutral, a singlet, from starts that the learned potential OrbMol-v2 proposed. It was relaxed in ωB97X-D3(BJ), in PySCF.", "cross_section": "The binary-encounter-Bethe (BEB) model of Kim and Rudd (Phys. Rev. A 50, 3954), a formula with no fitted constant, on the binding and kinetic energies of Hartree–Fock orbitals from PySCF 2.15.1. Those are in def2-TZVP. The level with the largest share (94%) of the orbital that ωB97X-D3(BJ)'s ion lacks is moved to ωB97M-V's vertical ionisation energy, as is any that lies above that, and the others keep Hartree–Fock's energies, which are often too deep. The rates depend strongly on those levels, so they're rougher than the peak. It's the total over all the ions that a collision gives, but leaves out excitation followed by autoionisation. Orbitals of like energies are listed together. Atoms beyond Ne have that basis uncontracted, and SBKJC core potentials, after Huo and Kim (Chem. Phys. Lett. 319, 576). Ionisation from those cores is left out.", "on_G₀W₀'s_levels": "The same sum, on ωB97X-D3(BJ)'s orbitals in that basis, with their binding energies from PySCF's G₀W₀ (density-fitted, by analytic continuation), and with no level moved. Each estimates a band of the photoelectron spectrum, without spin–orbit coupling, though beyond about 20 eV a real band often breaks up into satellites. Levels that DFT puts deeper than 40 eV only keep DFT's energies, and are marked so. A level's make-up is Löwdin's, in the free atoms' orbitals.", "dipole_and_polarisability": "ωB97M-V without its VV10 term, in PySCF, with all electrons in x2c-TZVPPall and diffuse functions. The polarisability is the electronic part alone, from the dipole in small static fields."}, "checks_against_measurements": ["On 1 measured peak cross section of a transition metal's compound, BEB on Hartree–Fock's levels is off by 0.30 Å² (2.0%), but that is too few to judge. BEB on G₀W₀'s levels is off by 9.7%.", "The rates, and the cross sections away from the peak, aren't checked.", "On 23 measured first photoelectron bands of transition metals' compounds (mostly closed shells), G₀W₀ is off by a mean of 0.25 eV (2.6%) and at most 0.7 eV, which passes the limit of 5% that was set beforehand. Their deeper levels aren't checked.", "On 16 measured polarisabilities (of hydrides, halides, three metallocenes and OsO4), ωB97M-V is off by a mean of 0.31 Å³ (3.6%), which passes the limit of 6% that was set beforehand, as do its trends. It had no case like this one, so this counts as unchecked."], "vertical_ionisation_energy_eV": {"ωB97M-V": 6.67, "PBE0-D3(BJ)": 6.58, "r²SCAN-D4": 6.57, "B2GP-PLYP-D3(BJ)": 6.76}, "Hartree–Fock_orbitals_[binding_eV,kinetic_eV,electrons]": [[7.0, 41.0, 2, "moved to the ionisation energy"], [8.9, 30.6, 2], [9.2, 61.1, 2], [10.4, 69.1, 2], [11.0, 53.7, 2], [11.0, 63.9, 2], [11.9, 39.3, 2], [13.2, 30.7, 4], [14.1, 33.9, 4], [14.1, 36.7, 2], [14.8, 33.9, 2], [15.0, 27.9, 2], [15.2, 34.1, 2], [15.5, 27.7, 4], [16.0, 35.1, 2], [16.3, 24.4, 2], [16.5, 50.9, 2], [16.7, 34.7, 4], [17.4, 44.4, 2], [19.1, 26.9, 2], [19.9, 35.4, 4], [20.2, 27.3, 2], [21.1, 62.5, 2], [25.9, 34.0, 4], [25.9, 40.7, 4], [28.5, 24.7, 2], [31.6, 38.2, 2], [39.7, 76.7, 2], [63.6, 64.7, 6], [101.1, 43.2, 2], [306.0, 435.9, 18], [560.8, 794.4, 2]], "BEB_cross_section_Å²": {"8 eV": 0.39, "10 eV": 1.24, "12 eV": 2.56, "15 eV": 5.14, "20 eV": 11.3, "30 eV": 20.8, "50 eV": 29.0, "70 eV": 30.9, "100 eV": 30.2, "200 eV": 24.3, "500 eV": 14.4, "1000 eV": 8.75}, "its_peak": {"eV": 76, "Å²": 30.9}, "BEB_rate_coefficient_for_Maxwellian_electrons_m³_per_s": {"kT = 2 eV": {"value": 1.6e-15, "with_the_methods'_highest_and_lowest_ionisation_energies": [1.5e-15, 1.7e-15]}, "kT = 3 eV": {"value": 8.8e-15, "with_the_methods'_highest_and_lowest_ionisation_energies": [8.6e-15, 9.1e-15]}, "kT = 5 eV": {"value": 4.6e-14, "with_the_methods'_highest_and_lowest_ionisation_energies": [4.6e-14, 4.7e-14]}, "kT = 10 eV": {"value": 2.2e-13, "with_the_methods'_highest_and_lowest_ionisation_energies": [2.2e-13, 2.2e-13]}}, "on_G₀W₀'s_levels": {"G₀W₀_levels_[binding_eV,kinetic_eV,electrons,make-up]": [[6.6, 47.5, 2, "59% C 2p, 29% Rh 4d"], [7.4, 62.0, 2, "75% Rh 4d"], [8.2, 67.9, 2, "87% Rh 4d"], [8.7, 33.2, 2, "72% C 2p"], [9.1, 64.4, 2, "71% Rh 4d"], [9.7, 50.1, 2, "48% C 2p, 45% Rh 4d"], [10.9, 39.4, 2, "29% C 2p, 29% Rh 4d"], [12.2, 30.7, 4, "57% C 2p"], [12.9, 36.7, 6, "76% C 2p"], [13.2, 32.8, 2, "71% C 2p"], [13.7, 34.9, 2, "65% C 2p, 27% H 1s"], [13.9, 29.2, 2, "60% C 2p, 38% H 1s"], [14.3, 30.5, 4, "56% C 2p, 31% H 1s"], [14.5, 39.0, 2, "47% C 2p, 30% O 2p"], [14.5, 48.9, 2, "55% O 2p, 35% C 2p"], [14.8, 43.7, 2, "39% C 2p, 25% O 2p"], [15.2, 25.2, 2, "57% C 2p, 29% H 1s"], [15.2, 34.9, 2, "45% C 2p, 20% H 1s"], [15.6, 31.2, 2, "48% C 2p"], [17.3, 28.1, 2, "53% C 2p, 28% H 1s"], [17.7, 37.4, 4, "46% C 2p, 25% C 2s"], [17.7, 55.2, 2, "28% O 2p, 22% C 2s"], [18.2, 30.1, 2, "32% C 2p, 21% P 3s"], [22.2, 41.8, 4, "55% C 2s, 28% C 2p"], [22.7, 34.7, 4, "52% C 2s, 34% H 1s"], [24.6, 24.3, 2, "40% C 2s, 24% P 3s"], [26.6, 38.7, 2, "62% C 2s, 25% C 2p"], [33.1, 77.8, 2, "58% O 2s"], [55.8, 65.3, 4, "98% Rh 4p", "DFT's"], [56.6, 64.8, 2, "97% Rh 4p", "DFT's"], [89.4, 43.9, 2, "95% Rh 4s", "DFT's"], [280.0, 435.5, 18, "99% C 1s", "DFT's"], [523.9, 793.7, 2, "100% O 1s", "DFT's"]], "BEB_cross_section_Å²": {"8 eV": 0.474, "10 eV": 1.95, "12 eV": 3.85, "15 eV": 7.65, "20 eV": 15.5, "30 eV": 26.5, "50 eV": 35.1, "70 eV": 36.7, "100 eV": 35.6, "200 eV": 28.1, "500 eV": 16.5, "1000 eV": 10.0}, "its_peak": {"eV": 72, "Å²": 36.7}, "BEB_rate_coefficient_for_Maxwellian_electrons_m³_per_s": {"kT = 2 eV": 2.3e-15, "kT = 3 eV": 1.3e-14, "kT = 5 eV": 6.3e-14, "kT = 10 eV": 2.8e-13}, "agreement": "Its first level, at 6.63 eV, is 1% below ωB97M-V's vertical ionisation energy without its spin–orbit shift. Its peak is 19% above that on Hartree–Fock's levels, and its rate at kT = 3 eV is 44% above theirs."}, "in_ωB97M-V": {"dipole_moment_D": 3.72, "mean_polarisability_Å³": 24.7}, "atoms_in_ωB97X-D3(BJ)_Å": "Rh 0.000 0.000 0.000; C -0.679 -0.901 1.983; C 0.521 -0.126 2.213; C 0.233 1.230 1.940; C -1.116 1.287 1.457; C -1.700 -0.021 1.563; H -0.787 -1.971 2.158; H 1.465 -0.518 2.592; H 0.919 2.070 2.034; H -1.645 2.193 1.162; H -2.728 -0.287 1.323; C -0.187 0.734 -1.658; O -0.280 1.165 -2.726; C 2.716 -1.016 -1.851; P 1.233 -1.570 -0.954; C 1.913 -2.802 0.202; C 0.402 -2.611 -2.194; H 2.413 -0.332 -2.657; H 3.273 -1.863 -2.281; H 3.364 -0.459 -1.159; H 2.553 -2.294 0.937; H 2.503 -3.564 -0.330; H 1.088 -3.290 0.740; H 1.079 -3.375 -2.607; H -0.465 -3.099 -1.726; H 0.032 -1.971 -3.008", "run_times": ["ωB97X-D3(BJ) relaxations of a neutral species, with its vibrations, and its single points in four functionals and with spin–orbit coupling, and its ions at that structure, its Hartree–Fock orbitals and its dipole in small fields, in PySCF (26 atoms): 1,860 s on 16 vCPUs (Intel Xeon).", "ωB97X-D3(BJ) single points of a neutral and its cation, with the neutral's Hartree–Fock orbitals and G0W0 levels, in PySCF (26 atoms): 362 s on 16 vCPUs (Intel Xeon)."]}